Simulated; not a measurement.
{"formula": "Na2Li2PaS4", "space_group": "C2/m", "property": "refractive index and optical absorption", "method": {"name": "r²SCAN by independent particles, moved to HSE06's gap, without excitons, local fields, phonons or spin–orbit coupling", "program": "dft", "known_error": "We have no test on magnets, and in our tests on 54 other crystals with direct gaps over 1.2 eV, it missed the refractive index measured below the gap by 3% on average."}, "notes": ["Spin–orbit coupling, which is left out, splits a partly filled f shell, and may change the gap and this spectrum markedly.", "The onsets share the error of HSE06's gap. We have no test on such magnets, and in our tests on four magnetic dioxides of actinides HSE06 missed the measured gap by 0.3 eV on average.", "The remaining notes are on the crystal's structure and ground state.", "Few compounds of Pa have been made, so a missing competing phase is likelier than usual.", "A partly filled 5f shell has several states in r²SCAN, and a calculation can end in one that is up to 0.1 eV per atom above the lowest, with another gap and another ranking of the magnetic orders.", "r²SCAN puts the filled 5f levels of protactinium too high and the empty ones too low, so the real gap may be much wider than r²SCAN's.", "With spin–orbit coupling a gap in r²SCAN is usually too narrow, so it needn't be nearer the real one than the gap without.", "r²SCAN can choose the wrong magnetic order, or give one to a crystal that really has none."], "caution": "Some of these results are doubtful; see the notes after them.", "structure": {"cell": {"a": 14.856, "b": 4.023, "c": 7.522, "beta": 119.14}, "sites": [["Na", "4i", 0.154, 0, 0.5469], ["Li", "4i", 0.3212, 0, 0.027], ["Pa", "2a", 0, 0, 0], ["S", "4i", 0.2113, 0, 0.1842], ["S", "4i", 0.4942, 0, 0.7461]], "relaxed_in": "r²SCAN", "starting_structure": "a calculated one from the Alexandria database"}, "values": {"refractive_index_at_long_wavelengths": 2.05, "electronic_permittivity": 4.19, "refractive_index_at_589_nm": 2.13, "refractive_index_at_589_nm_by_polarisation": {"at 13° from c": 2.06, "at 16° from a": 2.13, "along b": 2.18}, "birefringence_at_long_wavelengths": 0.105, "birefringence_at_589_nm": 0.125, "abbe_number": null, "onset_of_direct_absorption_at_1_per_μm_eV": 2.56, "onset_above_band_gap_eV": 0.33, "onset_of_direct_absorption_at_10_per_μm_eV": 4.92, "direct_absorption_at_589_nm_per_μm": 0, "efficiency_of_an_ideal_solar_cell_0.5_μm_thick_by_direct_absorption_percent": 8.4}, "ground_state": {"method": "r²SCAN", "program": "dft", "energy_above_hull_meV_per_atom": 69, "magnetic_order": "antiferromagnetic"}, "notes_on_the_results": {"notes": ["Every transition is moved up by 1.43 eV, which makes the least direct gap 2.24 eV, as in HSE06. That is also its band gap, to within 0.02 eV.", "The transition across r²SCAN's least direct gap is forbidden or nearly so: its Kane energy 2|p|²/m is under 0.01 eV. No transition at that point up to 3.0 eV higher has a mean Kane energy of 1 eV.", "Direct absorption that is under 1 per μm, but can still matter in a thick piece, begins at the least direct gap of 2.24 eV.", "Some polarisation reaches 1 per μm at 2.52 eV, and at 3.04 eV all of them do, a spread of 0.52 eV. The first polarisation lies nearly perpendicular to the bc plane and the last at 36° from a, 53° apart. In between, the strongest absorption falls back to 0.25 per μm, at 2.86 eV.", "Up to 9 eV, the mean ε₂, smoothed by 0.1 eV, has peaks of 0.52 at 3.3 eV and 6.2 at 6.9 eV.", "The mean index rises by 0.0949 from 656 to 486 nm, for an Abbe number of 11.9, which doesn't count, since the crystal absorbs at or near those wavelengths.", "Sunlight (AM1.5G) offers 10.1 mA/cm² above the band gap of 2.23 eV, of which a film 500 nm thick on a mirror, with no reflection at its front, absorbs 4.8. With only the radiative loss of a perfect absorber with that gap, a film's efficiency would be 8.4%. That is as uncertain as the absorption near the edge.", "The shift exceeds the gap that it corrects, so the strength of the absorption near the edge is uncertain. Where that absorption is strong, the index is uncertain too, even at long wavelengths. In a magnet one shift for all transitions is crude, and those within an ion's own shell, which colour many such crystals, are missing. With Pa, spin–orbit coupling could lower the edge by anything from almost nothing to about 1.2 eV, and no value from this spectrum is corrected for that. If p, d or f levels of Pa form a band edge, spin–orbit coupling mixes them, which can brighten a weak or forbidden transition, though not one that parity forbids, and can shrink the spread between polarisations. r²SCAN misplaces the f levels of Pa, so the transitions from or to them are unreliable.", "The remaining notes are on the crystal's structure and ground state.", "The ground state's moments on protactinium are the spins alone, without the orbital moments that spin–orbit coupling brings. The real moments on protactinium, and their order, may be quite different, or they may vanish."]}, "run_times": {"this_property": ["HSE06 single point with band energies, 2 runs (18 atoms, 3×3×3 k-mesh, bands at 9 k-points, spin-polarised): 8.8 to 11 min each on 16 vCPUs (Intel Xeon).", "PBEsol+U single point, 2 runs (18 atoms, 8 k-points, spin-polarised): 19 s to 2.4 min each on 4 vCPUs (Intel Xeon).", "PBEsol+U search for the lowest filling of the orbitals (18 atoms, 8 k-points, spin-polarised, light settings): 2.3 min on 4 vCPUs (Intel Xeon).", "r²SCAN single point with independent-particle optics, 2 runs (18 atoms, 5×5×5 k-mesh, spin-polarised): 72 s (1 k-point for the optics, 50 empty bands) and 27 min (98 empty bands, k·p interpolation between the k-points) on 16 vCPUs (Intel Xeon).", "Together these used 13 vCPU-hours."]}}